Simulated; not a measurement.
{"formula": "Ca2InGaF8", "space_group": "P2/m", "property": "Bader charges", "method": {"name": "r²SCAN, with Bader's analysis of the density", "program": "our DFT code", "known_error": "In our tests on over 100 crystals, our DFT code's and VASP's mean charges of an element differed by 0.01 e in the median, and by about 0.3 e at most, in perchlorates, where our DFT code's match a calculation with all the electrons."}, "notes": ["A Bader charge is not an oxidation state: in a salt it's usually smaller, and in an alloy it also counts how the atoms share the space.", "Our own script averages the atoms' charges, and gives any maximum of the density on a bond between two like atoms of a non-metal or metalloid to those atoms.", "The remaining notes are on the crystal's structure and ground state.", "The gap of a halide in r²SCAN is typically 25 to 35% too narrow, by our tests."], "values": {"mean_charges_e": {"Ca": 1.7, "In": 0.96, "Ga": 2.21, "F": -0.82}, "mean_basin_volumes_Å3": {"Ca": 12.6, "In": 26.6, "Ga": 6.6, "F": 15.8}}, "structure": {"cell": {"a": 4.979, "b": 7.312, "c": 5.076, "beta": 90.31}, "sites": [["Ca", "2i", 0, 0.2562, 0], ["In", "1g", 0.5, 0, 0.5], ["Ga", "1h", 0.5, 0.5, 0.5], ["F", "2m", 0.2212, 0, 0.889], ["F", "2n", 0.237, 0.5, 0.7874], ["F", "4o", 0.2972, 0.3188, 0.3261]], "relaxed_in": "r²SCAN", "starting_structure": "a calculated one from the Alexandria database"}, "ground_state": {"method": "r²SCAN", "program": "our DFT code", "energy_above_hull_meV_per_atom": 103, "magnetic_order": "none"}, "run_times": {"this_property": ["Our DFT code, r²SCAN single point with Bader charges (12 atoms, 216 k-points): 22 s on 4 vCPUs (AMD EPYC)."]}}